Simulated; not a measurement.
{"formula": "Sb8Se3", "space_group": "R-3m", "property": "Bader charges", "method": {"name": "r²SCAN+rVV10, with Bader's analysis of the density", "program": "our DFT code", "known_error": "In our tests on over 100 crystals, our DFT code's and VASP's mean charges of an element differed by 0.01 e in the median, and by about 0.3 e at most, in perchlorates, where our DFT code's match a calculation with all the electrons."}, "notes": ["Sites are numbered by element in the order of the structure's list, and are given only where an element's atoms differ by 0.05 e or more.", "A Bader charge is not an oxidation state: in a salt it's usually smaller, and in an alloy it also counts how the atoms share the space.", "Our own script averages the atoms' charges, and gives any maximum of the density on a bond between two like atoms of a non-metal or metalloid to those atoms.", "Electrons between the atoms, as in an electride, count as an atom's unless the density has a maximum there.", "The values leave out spin–orbit coupling."], "caution": "The crystal's structure or ground state is in some doubt; see the notes after the results.", "values": {"mean_charges_e": {"Sb": 0.25, "Se": -0.68}, "charges_of_unlike_sites_e": {"Sb1": 0.12, "Sb2": 0.01, "Sb3": 0.92, "Sb4": -0.03, "Se1": -0.74, "Se2": -0.65}, "mean_basin_volumes_Å3": {"Sb": 29.2, "Se": 29.3}}, "structure": {"cell": {"a": 4.208, "c": 62.908}, "sites": [["Sb", "6c", 0, 0, 0.0906], ["Sb", "6c", 0, 0, 0.179], ["Sb", "6c", 0, 0, 0.3614], ["Sb", "6c", 0, 0, 0.4488], ["Se", "3a", 0, 0, 0], ["Se", "6c", 0, 0, 0.2819]], "relaxed_in": "r²SCAN+rVV10", "starting_structure": "a calculated one from the Alexandria database"}, "ground_state": {"method": "r²SCAN+rVV10", "program": "our DFT code", "energy_above_hull_meV_per_atom": 19, "magnetic_order": "none"}, "notes_on_the_results": {"notes": ["The remaining notes are on the crystal's structure and ground state.", "The ground state's bands, in r²SCAN+rVV10, touch or overlap only slightly, and that functional can close a real gap."]}, "run_times": {"this_property": ["Our DFT code, r²SCAN+rVV10 single point with Bader charges (11 atoms, 169 k-points): 31 s on 4 vCPUs (AMD EPYC)."]}}